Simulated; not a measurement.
{"material": "amorphous HfSiO₄", "defect": "Ge in place of Hf", "method": "These results are calculated by density functional theory, in the hybrid HSE06 unless a key names another functional. The film is modelled by 6 periodic cells, with no surface, which were chosen from 8 for a low energy, a wide gap and few dangling bonds. First the learned potential PET-MAD-S 1.6 quenched them from the melt at about 70 K/ps, with springs to keep hot anions from pairing. r²SCAN then aged each by keeping whichever of over 100 local disturbances lowered it, and r²SCAN+rVV10 relaxed it to zero stress. Plain r²SCAN then relaxed its atoms once more. Each site is a random Hf atom of a cell. The film only relaxes about the defect, and isn't melted or annealed with it, so an impurity that was there during growth may be bonded otherwise. Our plane-wave PAW DFT code relaxed each charge at fixed volume and spin, first in r²SCAN (500 eV) from distorted starts and from the neighbouring charges' structures, and then in HSE06 (450 eV) from the best of those, at Γ. Spin–orbit coupling and zero-point motion are left out. Charged cells have Kumagai and Oba's correction, and vertical levels that of Gake et al., both in our own code, with the film's dielectric constants from perturbation theory in r²SCAN, at Γ in one to three of its cells.", "known_error": "In our tests, mostly on vacancies, H and main-group guests in oxides and nitrides, a site's thermodynamic level in HSE06 moved by 0.05 eV in VASP at the same structures (root mean square), by 0.2 in a cell four times as large, and by 0.2 with 60% more starts, which moved a mean of six sites by 0.1. Most hardly moved, and a few by 1 eV or more. Those starts moved HSE06's vertical levels by 0.4 eV, and formation energies in both HSE06 and r²SCAN by 0.2, apart from two sites in Si₃N₄. Where we compared them, HSE06's gaps of such cells lay from about 1.5 eV under measured ones (SiO₂ and AlN) to about 1 over (Nb₂O₅), so whether a level near an edge is in a real film's gap isn't settled.", "check_against_measurements": "In HSE06, eleven vertical levels in amorphous oxides were 0.9 eV from measured absorption, photoemission and detrapping energies (root mean square), which misses our bar of 0.6, though an absorption also has the attraction that these leave out. The error in a change was 1.2 eV, against 2.1 for predicting none. HSE06's thermodynamic levels in two silicate glasses failed against redox potentials in melts: under 80% of pairs were in order, and changes were worse than predicting none. A melt compensates each charge and these cells don't, and the errors follow the defect's charge, by about 1 eV for each unit.", "definitions": "A level is the Fermi level at which two relaxed charges are equal in energy, whatever barrier lies between them. A vertical level keeps the atoms of its first charge, and has no attraction between electron and hole. Each method's edges are its own highest filled and lowest empty levels of the same cell with nothing added. They can be tail states, and they and the film's own traps can lie on the miscoordinated atoms that a fast quench leaves. U is the level at which a charge gains an electron less that at which it loses one. It is given only at sites where every carrier is on or beside the defect, and the spin on the Ge changes in both steps with no bond between anions made or broken, so its mean needn't be the difference of the mean levels. A carrier counts as spread if under about half of it lies in a sphere of 15 atoms' volume. So small a cell can't hold a shallow, hydrogen-like state. A state with no unpaired electron is spin-restricted. Each method has its own state of each charge, which is the lowest that it found, except that one with a spread carrier has to be 0.7 eV lower to count, and one with a carrier trapped elsewhere 0.5 eV. Charges that weren't tried can be lower, as the film itself can trap further carriers. A bond is any contact within 0.45 Å of the covalent radii's sum that no third atom bridges at over 80°. Formation energies have the Fermi level at the method's own valence edge, and exchange atoms with Ge and hcp Hf. They leave out what the glass itself gained, where undoing the defect shows a gain. If the Ge held all the change, its formal valence would be the charge plus 4. An atom's spin or share is that in its Voronoi cell.", "charges_tried": ["+1", "0", "−1", "−2"], "site": "5 of 6", "place_angstrom": [8.77, 1.28, 11.3], "bonds_of_the_Hf_that_was_there_in_r2scan": "O at 1.98, O at 2.04, O at 2.08, O at 2.12, O at 2.23, O at 2.42, O at 2.77 Å", "the_host_cells_atoms_by_number_of_bonds_in_r2scan": {"Hf": {"5": 5, "6": 9, "7": 4}, "O": {"2": 40, "3": 29, "4": 3}, "Si": {"4": 18}}, "structure_before_relaxing_made_from_the_r2scan_host": {"lattice_angstrom": [[11.917, 0.089, -0.048], [0.1, 10.959, -0.023], [-0.044, -0.022, 11.707]], "positions_angstrom": {"Hf1": [3.52, 7.93, 1.06], "Hf2": [5.63, 10.28, 0.23], "Hf3": [7.26, 10.35, 9.0], "Hf4": [11.68, 1.98, 4.82], "Hf5": [3.83, 9.63, 4.35], "Hf6": [6.43, 8.06, 6.2], "Hf7": [4.87, 8.41, 9.19], "Hf8": [7.52, 6.52, 8.94], "Hf9": [10.15, 3.34, 2.2], "Hf10": [7.11, 8.44, 2.9], "Hf11": [7.24, 3.29, 9.19], "Hf12": [11.33, 5.19, 5.19], "Hf13": [0.29, 3.2, 10.49], "Hf14": [1.76, 10.79, 9.39], "Hf15": [8.92, 8.49, 11.28], "Hf16": [0.06, 0.48, 0.44], "Hf17": [10.35, 4.05, 7.98], "O18": [3.36, 3.97, 8.41], "O19": [3.06, 6.53, 9.05], "O20": [10.43, 0.71, 10.25], "O21": [10.52, 1.32, 3.08], "O22": [12.01, 10.23, 8.63], "O23": [5.75, 6.94, 8.07], "O24": [9.33, 9.65, 9.22], "O25": [10.73, 4.71, 10.14], "O26": [1.11, 6.04, 4.98], "O27": [8.04, 8.33, 4.79], "O28": [8.25, 10.84, 2.82], "O29": [1.53, 7.56, 7.08], "O30": [10.36, 8.79, 5.96], "O31": [9.82, 6.41, 4.9], "O32": [5.85, 2.89, 10.71], "O33": [8.52, 4.91, 8.46], "O34": [10.9, 3.3, 6.06], "O35": [6.68, 6.6, 2.67], "O36": [0.69, 7.6, 9.62], "O37": [2.1, 0.93, 7.92], "O38": [6.04, 6.36, 5.38], "O39": [10.88, 8.17, 11.49], "O40": [10.05, 0.55, 7.5], "O41": [5.52, 9.01, 1.8], "O42": [1.62, 1.9, 5.44], "O43": [7.21, 8.32, 9.88], "O44": [6.12, 0.85, 1.35], "O45": [4.07, 4.96, 10.86], "O46": [11.17, 2.48, 0.46], "O47": [8.79, 6.39, 10.75], "O48": [5.72, 9.12, 4.58], "O49": [7.51, 0.25, 7.24], "O50": [1.34, 0.48, 1.91], "O51": [11.59, 3.72, 3.56], "O52": [8.39, 8.41, 1.4], "O53": [8.7, 1.75, 5.4], "O54": [8.72, 2.66, 7.79], "O55": [5.89, 9.38, 7.68], "O56": [8.45, 2.06, 1.49], "O57": [3.17, 10.62, 5.87], "O58": [5.26, 4.59, 3.55], "O59": [1.71, 7.49, 0.34], "O60": [3.64, 10.64, 0.53], "O61": [10.53, 9.63, 3.43], "O62": [11.61, 11.06, 5.31], "O63": [3.98, 2.03, 6.62], "O64": [7.8, 10.4, 11.31], "O65": [11.17, 5.58, 7.12], "O66": [5.84, 3.29, 7.88], "O67": [8.3, 7.44, 7.07], "O68": [1.64, 4.57, 10.28], "O69": [4.63, 8.21, 11.17], "O70": [11.74, 2.81, 8.69], "O71": [3.7, 0.37, 3.22], "O72": [0.91, 9.76, 11.18], "O73": [3.19, 7.84, 5.03], "O74": [5.96, 4.7, 0.99], "O75": [5.39, 10.35, 9.91], "O76": [4.39, 4.5, 6.05], "O77": [10.21, 10.81, 1.0], "O78": [7.63, 1.3, 9.68], "O79": [8.87, 3.71, 3.67], "O80": [2.84, 9.01, 8.9], "O81": [6.82, 2.05, 3.62], "O82": [2.78, 9.19, 2.49], "O83": [6.51, 5.19, 10.09], "O84": [8.66, 3.46, 10.85], "O85": [9.91, 4.9, 1.0], "O86": [6.94, 3.88, 5.46], "O87": [0.75, 8.63, 4.77], "O88": [1.23, 1.33, 10.74], "O89": [4.13, 6.35, 1.94], "Si90": [8.7, 1.27, 6.96], "Si91": [7.29, 1.24, 2.34], "Si92": [7.84, 2.89, 4.58], "Si93": [0.51, 8.15, 11.15], "Si94": [2.66, 1.13, 6.41], "Si95": [5.55, 4.38, 11.16], "Si96": [5.65, 4.84, 5.11], "Si97": [10.5, 10.73, 8.84], "Si98": [9.23, 7.66, 5.71], "Si99": [9.9, 10.86, 2.62], "Si100": [9.46, 4.92, 11.15], "Si101": [11.31, 9.56, 4.89], "Si102": [1.93, 7.63, 8.61], "Si103": [4.38, 3.44, 7.26], "Si104": [5.5, 5.56, 2.29], "Si105": [2.92, 10.8, 1.99], "Si106": [3.04, 4.97, 9.63], "Si107": [1.69, 7.47, 5.45], "Ge108": [8.77, 1.28, 11.3]}}, "gap_in_hse06_ev": 5.92, "gap_in_r2scan_ev": 4.71, "levels": [{"charges": "+1/0", "above_valence_edge_in_hse06_ev": 0.5, "below_conduction_edge_in_hse06_ev": 5.42, "above_valence_edge_in_r2scan_ev": 0.02, "notes_on_hse06": ["Here the spin changes on the atoms beside the Ge, and hardly on the Ge itself."]}, {"charges": "0/−1", "above_valence_edge_in_hse06_ev": 4.04, "below_conduction_edge_in_hse06_ev": 1.88, "above_valence_edge_in_r2scan_ev": 3.09}, {"charges": "−1/−2", "above_valence_edge_in_hse06_ev": 3.13, "below_conduction_edge_in_hse06_ev": 2.79, "above_valence_edge_in_r2scan_ev": 2.32}, {"charges": "0/−2", "above_valence_edge_in_hse06_ev": 3.59, "below_conduction_edge_in_hse06_ev": 2.33, "above_valence_edge_in_r2scan_ev": 2.7}], "vertical_levels": [{"from_charge": "+1", "to_charge": "0", "above_valence_edge_in_hse06_ev": 2.05, "below_conduction_edge_in_hse06_ev": 3.87}, {"from_charge": "0", "to_charge": "−1", "above_valence_edge_in_hse06_ev": 6.06, "below_conduction_edge_in_hse06_ev": -0.14, "notes_on_hse06": ["Here it lies within the conduction band."]}, {"from_charge": "−1", "to_charge": "0", "above_valence_edge_in_hse06_ev": 1.75, "below_conduction_edge_in_hse06_ev": 4.17}, {"from_charge": "−1", "to_charge": "−2", "above_valence_edge_in_hse06_ev": 4.99, "below_conduction_edge_in_hse06_ev": 0.93}, {"from_charge": "−2", "to_charge": "−1", "above_valence_edge_in_hse06_ev": 1.32, "below_conduction_edge_in_hse06_ev": 4.6}], "u_by_charge_in_hse06_ev": {"−1": -0.91}, "states_in_hse06": [{"charge": "+1", "unpaired_electrons": 1, "carriers": "on or beside the defect", "lowest_of_the_charges_tried_at_fermi_levels": "below 0.50 eV", "formation_energy_in_r2scan_ev": 6.43, "correction_included_in_hse06_ev": -0.02, "bonds_of_the_added_Ge": "O at 1.76, O at 1.78, O at 1.79, O at 1.81 Å", "atoms_with_most_spin": [{"atom": "O84", "spin": 0.71, "from_the_added_atom_angstrom": 2.8, "bonds": "Si at 1.68, Hf at 2.25 Å"}, {"atom": "O25", "spin": 0.22, "from_the_added_atom_angstrom": 4.4, "bonds": "Si at 1.63, Hf at 2.12, Hf at 2.38 Å"}], "other_minima": [{"uncorrected_energy_over_this_in_hse06_ev": -0.23, "unpaired_electrons": 1, "carriers": "some trapped elsewhere in the film"}], "unpaired_electrons_tried_in_either_method": [1], "starts": {"HSE06": 3, "r²SCAN": 10}, "largest_force_ev_per_angstrom": 0.04, "relaxed_positions_of_atoms_that_moved_over_0.15_angstrom": {"Hf9": [10.33, 3.39, 2.16], "O20": [10.21, 0.78, 10.41], "O22": [11.88, 10.36, 8.76], "O32": [5.99, 2.93, 10.76], "O46": [11.42, 2.6, 0.54], "O49": [7.38, 0.36, 7.25], "O56": [8.48, 1.85, 1.03], "O77": [10.33, 10.61, 1.03], "O79": [8.96, 3.64, 3.55], "O81": [6.95, 2.1, 3.33], "O84": [8.71, 3.73, 10.85], "O85": [10.0, 5.04, 1.06], "O86": [6.94, 3.79, 5.32], "Si91": [7.34, 1.18, 2.1], "Si92": [7.88, 2.84, 4.43], "Si97": [10.38, 10.84, 8.91], "Si100": [9.55, 5.14, 11.23], "Ge108": [8.59, 0.92, 11.21]}}, {"charge": "0", "unpaired_electrons": 0, "lowest_of_the_charges_tried_at_fermi_levels": "above 0.50 eV and below 3.59 eV", "formation_energy_in_r2scan_ev": 6.45, "bonds_of_the_added_Ge": "O at 1.75, O at 1.79, O at 1.79, O at 1.81 Å", "unpaired_electrons_tried_in_either_method": [0], "starts": {"HSE06": 2, "r²SCAN": 9}, "largest_force_ev_per_angstrom": 0.033, "relaxed_positions_of_atoms_that_moved_over_0.15_angstrom": {"Hf9": [10.31, 3.4, 2.14], "O20": [10.2, 0.76, 10.43], "O22": [11.88, 10.35, 8.78], "O46": [11.43, 2.58, 0.56], "O49": [7.38, 0.36, 7.27], "O56": [8.49, 1.81, 1.08], "O77": [10.37, 10.63, 1.07], "O79": [8.94, 3.64, 3.55], "O81": [6.95, 2.06, 3.38], "O84": [8.59, 3.67, 10.85], "O86": [6.95, 3.81, 5.32], "Si91": [7.35, 1.15, 2.14], "Si97": [10.37, 10.81, 8.93], "Ge108": [8.58, 0.92, 11.23]}}, {"charge": "−1", "unpaired_electrons": 1, "carriers": "on or beside the defect", "formation_energy_in_r2scan_ev": 9.54, "correction_included_in_hse06_ev": 0.34, "bonds_of_the_added_Ge": "O at 1.81, O at 1.89, O at 1.93, O at 2.31 Å", "atoms_with_most_spin": [{"atom": "Ge108", "spin": 0.44}, {"atom": "O56", "spin": 0.18, "from_the_added_atom_angstrom": 2.3, "bonds": "Si at 1.63, Hf at 2.12, Ge at 2.31 Å"}], "other_minima": [{"uncorrected_energy_over_this_in_hse06_ev": 0.18, "unpaired_electrons": 1}], "unpaired_electrons_tried_in_either_method": [1], "starts": {"HSE06": 2, "r²SCAN": 12}, "largest_force_ev_per_angstrom": 0.031, "relaxed_positions_of_atoms_that_moved_over_0.15_angstrom": {"O20": [10.33, 0.61, 10.33], "O46": [11.38, 2.56, 0.53], "O77": [10.38, 10.61, 1.1], "O84": [8.58, 3.68, 10.84], "Ge108": [8.64, 0.98, 11.2]}}, {"charge": "−2", "unpaired_electrons": 0, "carriers": "on or beside the defect", "lowest_of_the_charges_tried_at_fermi_levels": "above 3.59 eV", "formation_energy_in_r2scan_ev": 11.86, "correction_included_in_hse06_ev": 0.98, "bonds_of_the_added_Ge": "O at 1.87, O at 2.03, O at 2.21 Å", "unpaired_electrons_tried_in_either_method": [0, 2], "starts": {"HSE06": 1, "r²SCAN": 18}, "largest_force_ev_per_angstrom": 0.04, "relaxed_positions_of_atoms_that_moved_over_0.15_angstrom": {"Hf14": [1.44, 10.83, 9.31], "O18": [3.43, 4.09, 8.46], "O20": [11.2, 0.51, 9.91], "O22": [12.0, 9.81, 8.27], "O24": [9.36, 9.78, 9.32], "O32": [5.72, 3.0, 10.71], "O37": [1.89, 0.92, 7.84], "O45": [4.04, 5.11, 10.93], "O46": [11.37, 2.54, 0.5], "O54": [8.79, 2.6, 7.94], "O60": [3.64, 10.43, 0.6], "O63": [3.91, 2.05, 6.77], "O77": [10.43, 10.55, 1.07], "O78": [7.46, 1.28, 9.79], "O84": [8.5, 3.72, 10.88], "O88": [1.4, 1.4, 10.75], "Si97": [10.64, 10.56, 8.68], "Ge108": [8.69, 1.08, 11.19]}}]}